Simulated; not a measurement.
{"material": "amorphous Zr₇₀Y₂₁Hf₉ oxynitride with 8% N", "nominal_atomic_percent": {"Hf": 3.19, "N": 5.17, "O": 59.4, "Y": 7.44, "Zr": 24.8}, "how_its_cells_were_made": "The learned potential PET-MAD-S 1.6 cooled 6 melts of about 100 atoms (starting temperature 3400 to 4300 K) at 74 to 260 K/ps, with its pressure corrected to DFT's, to 45% of their starting temperature, and then to 300 K in a few ps. VASP, in r²SCAN+rVV10 without spin, then relaxed each glass's atoms and volume at 0 K. Springs kept the hot anions from pairing. So fast a quench leaves more disorder than a real glass has, and the composition may really crystallise or unmix.", "cell": "Number 4 of 6. One cell's values scatter about the glass's.", "atoms_in_the_cell": {"Hf": 3, "N": 6, "O": 59, "Y": 8, "Zr": 25}, "structure": {"method": "A learned potential's quench, last relaxed in r²SCAN+rVV10 by our DFT code.", "cubic_cell_side_angstrom": 10.959, "positions_angstrom": {"Hf": [[9.16, 1.54, 6.31], [2.84, 3.69, 3.23], [2.43, 6.11, 8.18]], "N": [[6.1, 1.62, 1.68], [0.39, 10.75, 0.32], [1.98, 10.05, 5.31], [7.83, 7.08, 6.28], [0.91, 0.24, 2.9], [7.89, 4.34, 10.07]], "O": [[3.72, 10.11, 2.51], [6.88, 9.64, 1.92], [1.21, 7.85, 3.51], [3.26, 5.58, 9.81], [3.23, 4.24, 7.24], [9.66, 5.76, 2.9], [7.45, 4.77, 4.58], [8.19, 0.15, 7.52], [0.7, 4.67, 8.01], [8.43, 3.22, 7.56], [10.57, 2.52, 10.65], [8.98, 0.72, 1.68], [9.72, 8.56, 2.88], [7.47, 1.73, 5.28], [10.21, 5.42, 10.88], [1.8, 7.56, 0.63], [1.49, 4.68, 4.57], [9.3, 5.66, 8.17], [5.26, 7.33, 1.99], [1.64, 6.84, 6.33], [5.43, 2.27, 7.26], [8.46, 9.89, 10.64], [5.82, 9.78, 10.45], [6.78, 7.33, 3.89], [10.05, 8.2, 5.49], [3.38, 5.86, 3.21], [8.14, 1.55, 9.94], [3.79, 4.24, 1.47], [7.14, 7.32, 9.56], [4.83, 7.46, 10.47], [0.52, 10.09, 8.45], [10.42, 2.7, 5.18], [3.2, 1.8, 2.35], [2.11, 1.37, 7.48], [9.47, 8.29, 8.13], [3.02, 1.59, 10.78], [4.89, 5.84, 5.39], [8.2, 6.87, 0.88], [2.9, 2.42, 4.95], [10.36, 8.22, 10.95], [2.66, 8.5, 8.37], [6.22, 4.69, 7.4], [9.22, 3.24, 2.4], [9.91, 5.52, 5.5], [4.98, 3.67, 3.99], [6.96, 9.51, 5.15], [5.1, 3.66, 9.87], [4.34, 8.28, 4.73], [6.68, 4.63, 2.0], [5.61, 1.34, 9.95], [4.58, 7.05, 7.75], [6.16, 9.15, 7.51], [10.52, 2.08, 7.91], [0.9, 3.39, 2.43], [0.68, 7.06, 8.86], [9.83, 10.72, 5.52], [2.98, 9.79, 10.5], [4.13, 10.74, 7.9], [4.91, 0.14, 4.58]], "Y": [[0.03, 6.96, 1.62], [1.29, 3.12, 6.52], [5.57, 5.73, 9.26], [10.02, 0.5, 9.42], [3.51, 6.39, 0.88], [3.77, 1.92, 8.74], [6.0, 0.24, 6.48], [7.1, 2.68, 3.33]], "Zr": [[6.96, 0.39, 0.26], [10.61, 6.84, 7.04], [8.02, 5.01, 6.5], [10.58, 4.2, 3.88], [5.52, 9.45, 3.43], [4.65, 8.97, 8.98], [8.74, 7.06, 4.24], [9.64, 9.83, 1.24], [0.26, 9.76, 4.25], [10.02, 3.84, 9.12], [9.08, 7.0, 9.79], [2.97, 0.51, 4.04], [4.63, 2.57, 0.71], [2.45, 0.05, 1.03], [6.52, 8.13, 0.51], [2.63, 7.13, 4.61], [6.88, 2.82, 9.03], [2.16, 10.33, 7.31], [8.53, 9.26, 6.62], [10.7, 1.8, 1.58], [5.84, 7.62, 6.12], [1.23, 8.81, 9.99], [4.79, 3.87, 6.07], [5.61, 5.71, 3.37], [8.46, 4.78, 1.01]]}}, "density": {"method": "The volume that VASP's r²SCAN+rVV10 gave after the learned potential's quench.", "known_error": "It was 4% from the measured density (root mean square) in 45 oxide glasses and dense films.", "g_per_cm3": 5.75}, "thermal_conductivity": {"method": "Calculated by the harmonic theory of Allen and Feldman, in r²SCAN+rVV10 without spin, by our plane-wave PAW DFT code. That relaxed the cell's atoms again at its volume, to 0.003 eV/Å, and found its force constants by perturbation theory, at 500 eV and Γ. They were interpolated to 4×4×4 wavevectors, with the long-ranged forces of the Born charges. A mode's diffusivity sums its couplings to the others by the heat flux, and we gave that sum's delta function a Gaussian's standard deviation of 1.1 meV, which is four spacings of the lower half of the modes. The modes have Bose–Einstein statistics, and the structure is frozen at every temperature. Anharmonicity, the long free paths of sound waves, any electrons' heat and a film's interfaces are left out.", "known_error": "It usually reads low, and it failed its check on films. For about 55 bulk oxide glasses at room temperature, it gave a median 0.8 of the measured value, and 0.65 to 1.1 for eight in ten. About a quarter of those were measured as diffusivities, which we multiplied by our own heat capacities. For 19 oxide and nitride films the median was 0.8 too, but that range was 0.5 to 1.6, and it predicted the changes between one laboratory's films no better than assuming none. In–Zn and In–Ga–Zn oxides read 0.45 to 0.75, and no oxide of Hf or Zr could be checked. Other temperatures are nearly unchecked, and the cold values can be much lower still, as Si₃N₄'s was at 100 K.", "at_300_k_w_per_m_k": 0.957, "along_x_y_and_z_at_300_k_w_per_m_k": [0.924, 0.955, 0.991], "by_temperature_w_per_m_k": {"100 K": 0.467, "150 K": 0.658, "200 K": 0.795, "250 K": 0.89, "300 K": 0.957, "400 K": 1.04, "500 K": 1.08, "600 K": 1.11}}, "dielectric_response": {"method": "Perturbation theory in r²SCAN+rVV10 by our DFT code, on a shifted 2×2×2 mesh, with the ions' part from the harmonic modes at Γ. One soft mode can dominate that part in a cell.", "known_error": "These weren't themselves checked against measurements. In 356 oxide cells both constants were a median 2% above those of a method in VASP, whose static constant erred by about 25% against measured oxides. That one was 1.6 to 1.8 times too high for five of nine films with much La or Zr, and only 0.4 to 0.6 of the four highest measured constants, those of Nb₂O₅, SrTa₂O₆, LaLuO₃ and a bismuth borate.", "electronic_dielectric_constant": 4.79, "static_dielectric_constant": 25.0, "mean_born_charges_e": {"Hf": 5.11, "N": -3.08, "O": -2.56, "Y": 3.92, "Zr": 4.92}}, "notes_on_the_results": {"remarks": ["2 of the 6 melts showed Bragg peaks at first, and ended amorphous only when cooled again, faster."]}, "run_times": ["r²SCAN+rVV10 relaxation, perturbation theory with a field and Allen–Feldman sums in our DFT code (101 atoms): 637 s on 16 vCPUs (AMD EPYC)."]}